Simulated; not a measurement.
{"formula": "LiAlSi2O6", "space_group": "C2/c", "property": "band gap", "method": {"name": "HSE06, without phonons or spin–orbit coupling, but for the values that name the coupling", "program": "dft"}, "notes": ["Coordinates of k are in the reciprocal axes of the conventional cell."], "structure": {"cell": {"a": 9.495, "b": 8.388, "c": 5.221, "beta": 110.42}, "sites": [["Li", "4e", 0, 0.2284, 0.25], ["Al", "4e", 0, 0.5929, 0.25], ["Si", "8f", 0.2061, 0.0937, 0.7416], ["O", "8f", 0.1095, 0.4171, 0.1416], ["O", "8f", 0.1348, 0.2673, 0.6997], ["O", "8f", 0.1441, 0.0158, 0.4367]], "relaxed_in": "r²SCAN", "starting_structure": "a measured one from the Crystallography Open Database"}, "values": {"band_gap_eV": 7.54, "gap_type": "indirect", "valence_top_at": "zone-boundary point k = (1, 0, 0)", "conduction_bottom_at": "Γ", "least_direct_gap_eV": 7.64, "least_direct_gap_at": "Γ", "band_gap_with_spin_orbit_eV": 7.54}, "ground_state": {"method": "r²SCAN", "program": "dft", "energy_above_hull_meV_per_atom": 7, "band_gap_eV": 6.46, "magnetic_order": "none"}, "notes_on_the_results": {"notes": ["Spin–orbit coupling doesn't change the gap in r²SCAN on this structure, and so is taken not to change HSE06's."], "on_the_method": {"known_error": "In our tests on 19 crystals other than halides to which it gave over 6 eV, HSE06 missed the measured gap, mostly an edge of absorption, by 0.65 eV on average, and was usually too narrow."}}, "run_times": {"this_property": ["HSE06 single point with band energies (20 atoms, 30 k-points, bands at 4 k-points): 62 s on 16 vCPUs (Intel Xeon).", "r²SCAN+SOC single point with band energies (20 atoms, 48 k-points, with a search for the band edges over many further k-points): 13 s on 16 vCPUs (AMD EPYC).", "Together these used 20 vCPU-minutes.", "Of these, the runs added for a study of the band edges with spin–orbit coupling (methods run: r²SCAN+SOC) used 3.5 vCPU-minutes.", "A calculation may also rest on runs that weren't added for it."]}}